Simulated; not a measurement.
{"material": "amorphous C₅₀H₅₀ at 1.337 g/cm³", "family": "covalent amorphous films", "design": {"base": "C", "second": "H", "second_percent": 50, "third": null, "third_percent": 0, "fourth": null, "fourth_percent": 0, "packing": 60}, "nominal_atomic_percent": {"C": 50.0, "H": 50.0}, "method": "One cell of this glass, which learned potentials quenched from the melt and DFT then relaxed. One cell's values scatter about the glass's. Springs hindered gas molecules from forming while it was hot, and where there is Si they also hinder any O from bonding to C or H. The density is an input. So fast a quench leaves far more dangling bonds than a real film has, and the composition may really crystallise or unmix. VASP then calculated the cells in r²SCAN+rVV10 at one k-point, without spin. A cell counts as relaxed if no force is over 0.15 eV/Å. A learned potential proposes how the ions follow a strain or a field, and directions in which it slides are pinned. That can leave one cell's modulus a fifth too high. The moduli are Voigt's averages, an upper bound. Neighbours are counted within 0.4 Å of the sum of their covalent radii but not across four-membered rings, and their means are over the atoms other than hydrogen. The mean bond length averages each kind of bond's median, and leaves out bonds to hydrogen. The formation energy is from the elements' crystals and molecules, whose runs had their own cutoff and k-meshes, with no correction. The electrons' responses are plain r²SCAN's. The spectrum is of independent electrons on a finer mesh, with the empty bands raised by HSE06's shift. The index is at 633 nm, from ε∞ in a finite field, with that spectrum's dispersion. A defect's absorption can pull a cell's index below √ε∞.", "check_against_measurements": {"summary": "Against measurements on deposited films, at their measured densities, this method's mean error, and its root-mean-square error in a change, were: Young's modulus 15% high and 31% (9 cases, and 4 with no value); index 31% high and 76% (10 cases, and 7 with no value); dielectric constant κ 4% low and 23% (13 cases, and 1 with no value). Over amorphous materials of all sorts, they were 1% high and 2% for 50 bond lengths, and 1% high and 13% for 53 coordination numbers. The index did no better than predicting no change. No formation energy or thermal conductivity was compared.", "properties": {"Young's modulus": {"bar": "missed, with an error in a change of 31%, against a bar of 22% and 143% for predicting no change", "least_change_taken_as_resolved": "37%"}, "dielectric constant κ": {"bar": "missed, with an error in a change of 23%, against a bar of 15% and 40% for predicting no change", "least_change_taken_as_resolved": "27%"}, "mean bond length": {"bar": "missed, with an error in a change of 2.7% among films, against a bar of 2% and 22% for predicting no change", "least_change_taken_as_resolved": "4%"}, "mean coordination number": {"bar": "missed, with an error in a change of 13% (15% among films), against a bar of 10% and 69% for predicting no change", "least_change_taken_as_resolved": "17%"}}, "failed": {"refractive index": "an error in a change of 76%, against a bar of 3.5% and 18% for predicting no change"}}, "atoms_in_the_cell": {"C": 76, "H": 76}, "density_g_per_cm3": 1.337, "youngs_modulus_gpa": 30.65, "mean_coordination": 3.421, "mean_bond_length_angstrom": 1.492, "formation_energy_ev_per_atom": 0.033, "pressure_gpa": 1.45, "bulk_modulus_gpa": 29.689, "shear_modulus_gpa": 11.541, "hse06_gap_between_levels_at_gamma_ev": 3.006, "failures": ["It gave no response to a field. The electrons didn't reach self-consistency."], "structure_from_the_learned_potential": {"cubic_cell_side_angstrom": 10.711, "positions_angstrom": {"C": [[7.744, 7.888, 1.069], [0.345, 7.679, 4.402], [10.074, 8.812, 7.27], [10.636, 6.741, 10.137], [2.692, 2.44, 9.789], [5.952, 6.215, 2.042], [7.762, 2.14, 9.259], [10.683, 10.077, 7.318], [7.763, 4.679, 5.08], [4.89, 8.059, 6.713], [0.161, 2.627, 9.702], [5.426, 8.549, 9.781], [1.389, 5.514, 4.306], [8.987, 1.386, 4.569], [2.435, 4.618, 3.753], [2.77, 5.678, 6.667], [8.641, 7.884, 0.084], [5.704, 9.807, 9.021], [4.556, 10.086, 8.091], [10.307, 0.638, 2.388], [3.968, 8.281, 9.575], [4.667, 7.125, 5.581], [5.01, 0.157, 1.502], [4.866, 7.069, 2.305], [4.57, 9.355, 6.765], [4.03, 5.837, 10.135], [9.403, 1.594, 3.125], [5.649, 2.487, 1.909], [0.994, 0.209, 2.673], [1.487, 5.946, 5.812], [7.9, 3.621, 2.863], [1.491, 2.587, 4.922], [8.022, 4.736, 6.545], [2.44, 8.83, 2.816], [7.946, 3.415, 7.235], [3.476, 5.224, 3.01], [7.73, 3.564, 4.356], [6.722, 10.624, 9.307], [2.478, 3.254, 4.02], [8.935, 4.302, 9.437], [1.273, 9.632, 3.162], [0.999, 7.414, 5.871], [3.62, 6.622, 2.749], [7.361, 6.638, 1.767], [2.67, 4.435, 7.477], [0.348, 9.068, 4.011], [9.274, 6.687, 10.193], [3.367, 9.538, 8.986], [7.157, 1.085, 8.571], [1.3, 10.322, 7.736], [8.16, 3.308, 8.622], [8.476, 5.615, 9.691], [2.056, 9.372, 8.344], [8.857, 2.574, 2.394], [7.726, 2.214, 4.994], [4.102, 10.143, 5.58], [2.486, 7.493, 3.044], [3.491, 2.429, 3.462], [7.578, 2.275, 6.503], [3.363, 7.11, 9.756], [10.081, 3.831, 10.046], [10.673, 7.634, 6.888], [1.5, 3.037, 9.157], [6.053, 1.047, 2.143], [1.225, 6.802, 3.501], [4.491, 2.996, 2.722], [8.625, 8.738, 7.655], [4.523, 4.395, 2.614], [7.127, 1.149, 7.177], [5.748, 4.851, 2.15], [1.558, 4.005, 8.16], [9.61, 7.141, 4.354], [4.188, 5.757, 6.066], [9.861, 0.145, 1.223], [6.661, 3.674, 1.909], [8.488, 8.169, 4.439]], "H": [[9.164, 2.677, 1.358], [3.284, 10.275, 9.801], [0.316, 1.999, 10.585], [8.023, 9.375, 7.011], [7.696, 5.623, 4.561], [10.03, 0.231, 7.234], [9.807, 1.624, 5.248], [8.886, 0.404, 0.826], [5.275, 7.589, 7.608], [8.433, 8.761, 3.526], [8.454, 9.096, 8.66], [8.401, 4.572, 2.66], [6.055, 7.719, 9.438], [4.559, 0.425, 5.584], [9.004, 5.198, 6.711], [7.907, 2.051, 10.329], [1.608, 8.391, 8.403], [7.033, 0.845, 1.714], [1.226, 1.601, 4.529], [2.817, 2.835, 0.097], [9.516, 6.598, 3.412], [7.837, 6.676, 2.747], [8.632, 8.85, 5.268], [10.258, 9.694, 4.361], [5.587, 6.958, 5.01], [5.224, 9.82, 1.679], [1.653, 0.638, 7.691], [4.447, 0.447, 7.912], [0.445, 7.582, 10.577], [5.016, 8.133, 2.208], [10.506, 4.451, 0.114], [3.524, 5.353, 0.26], [10.341, 2.007, 8.97], [7.312, 10.378, 10.186], [3.446, 1.366, 3.662], [0.715, 5.363, 6.312], [3.59, 3.871, 7.579], [0.511, 5.978, 9.653], [1.837, 8.111, 5.95], [3.019, 10.3, 5.594], [4.311, 5.013, 5.283], [2.735, 6.499, 7.407], [8.24, 7.722, 7.581], [5.271, 2.505, 0.874], [1.766, 0.786, 2.177], [4.02, 0.378, 1.894], [10.476, 10.18, 0.641], [8.762, 0.33, 4.74], [7.107, 3.746, 0.91], [5.071, 5.968, 10.411], [10.111, 6.744, 7.148], [1.922, 2.427, 5.913], [6.128, 0.816, 3.206], [7.404, 8.842, 1.46], [3.266, 9.308, 2.316], [0.608, 4.49, 7.951], [0.428, 4.995, 4.221], [7.429, 5.829, 9.505], [6.77, 0.295, 6.611], [2.568, 1.361, 9.92], [5.692, 8.658, 0.12], [0.669, 6.568, 2.582], [6.862, 1.67, 4.606], [4.865, 5.449, 6.872], [3.623, 2.628, 9.255], [7.325, 5.428, 7.034], [2.304, 7.034, 9.562], [0.577, 3.16, 5.053], [3.984, 5.135, 9.298], [4.986, 0.316, 0.426], [7.517, 7.695, 4.592], [9.497, 6.397, 5.134], [7.852, 5.821, 1.241], [4.354, 9.651, 4.642], [9.036, 8.831, 10.458], [3.962, 7.558, 4.88]]}}, "structure_relaxed_by_dft": {"cubic_cell_side_angstrom": 10.711, "positions_angstrom": {"C": [[7.474, 7.78, 0.726], [0.398, 7.54, 4.649], [10.629, 8.97, 7.019], [10.262, 6.386, 0.229], [1.9, 3.39, 0.078], [6.04, 6.266, 2.12], [7.865, 1.911, 9.079], [0.533, 9.776, 5.88], [7.813, 4.508, 4.907], [4.747, 7.612, 6.775], [10.681, 2.118, 9.75], [4.995, 8.721, 9.611], [1.47, 5.407, 4.38], [8.986, 1.237, 4.467], [2.541, 4.578, 3.776], [2.638, 5.439, 6.932], [8.194, 7.535, 10.346], [5.731, 9.7, 8.74], [4.853, 10.004, 7.551], [10.132, 0.238, 2.354], [3.548, 9.002, 9.286], [4.693, 6.471, 5.809], [4.825, 0.267, 1.217], [4.931, 7.1, 2.423], [4.916, 8.912, 6.49], [2.654, 7.012, 10.482], [9.323, 1.313, 3.004], [5.647, 2.538, 1.685], [0.861, 10.59, 2.618], [1.459, 5.695, 5.937], [7.958, 3.437, 2.693], [1.588, 2.535, 4.871], [7.938, 4.588, 6.39], [2.508, 8.849, 3.158], [7.95, 3.254, 7.071], [3.565, 5.229, 3.05], [7.766, 3.39, 4.188], [6.789, 10.424, 9.121], [2.572, 3.2, 3.961], [9.011, 4.054, 9.267], [1.27, 9.575, 3.417], [1.093, 7.177, 5.982], [3.695, 6.644, 2.879], [7.399, 6.895, 1.921], [2.329, 4.499, 8.063], [0.351, 9.058, 4.485], [9.122, 6.393, 10.223], [3.512, 10.173, 8.313], [7.307, 0.849, 8.387], [1.971, 10.034, 6.293], [8.24, 3.096, 8.444], [8.636, 5.352, 9.338], [2.235, 10.242, 7.581], [8.784, 2.269, 2.231], [7.721, 2.049, 4.836], [5.234, 9.383, 5.099], [2.567, 7.495, 3.282], [3.56, 2.409, 3.322], [7.614, 2.104, 6.338], [2.516, 8.261, 9.689], [10.092, 3.453, 10.105], [0.271, 7.684, 7.107], [0.874, 3.311, 9.683], [5.978, 1.063, 1.814], [1.297, 6.767, 3.668], [4.543, 3.021, 2.586], [9.734, 9.653, 7.99], [4.603, 4.424, 2.566], [7.31, 0.924, 6.994], [5.845, 4.892, 2.107], [1.182, 3.893, 8.369], [9.683, 6.947, 4.572], [4.076, 5.215, 6.421], [9.579, 10.267, 1.341], [6.72, 3.682, 1.759], [8.495, 7.761, 5.093]], "H": [[9.006, 2.236, 1.172], [3.64, 0.391, 8.899], [0.144, 1.388, 10.535], [9.791, 0.025, 7.897], [7.826, 5.442, 4.364], [0.019, 0.025, 5.805], [9.812, 1.605, 5.086], [8.554, 10.443, 1.035], [4.543, 7.33, 7.799], [8.357, 8.692, 4.534], [9.962, 9.379, 9.028], [8.587, 4.323, 2.505], [5.288, 7.683, 9.414], [6.304, 9.599, 4.989], [8.827, 5.18, 6.663], [8.023, 1.812, 10.148], [1.389, 10.339, 8.26], [6.901, 0.824, 1.282], [1.506, 1.472, 4.644], [2.256, 4.405, 0.274], [9.496, 6.707, 3.518], [7.625, 7.486, 2.816], [8.585, 8.014, 6.148], [10.061, 9.337, 4.157], [5.68, 6.224, 5.396], [4.904, 9.919, 1.456], [2.758, 9.956, 5.549], [5.115, 0.244, 7.088], [10.494, 7.235, 0.867], [5.095, 8.171, 2.348], [10.021, 3.706, 0.45], [2.183, 7.096, 0.754], [10.365, 1.699, 8.805], [7.225, 10.245, 10.101], [3.506, 1.33, 3.441], [0.61, 5.125, 6.323], [3.133, 4.454, 8.799], [0.281, 5.594, 0.168], [2.047, 7.732, 5.977], [4.704, 10.312, 4.852], [4.132, 4.378, 5.721], [2.715, 6.398, 7.48], [8.684, 9.39, 7.814], [5.237, 2.65, 0.664], [1.558, 0.275, 1.876], [3.858, 0.617, 1.578], [10.137, 9.516, 0.789], [8.83, 0.192, 4.759], [7.161, 3.819, 0.762], [3.697, 6.725, 10.642], [10.654, 7.036, 7.918], [1.895, 2.63, 5.921], [6.14, 0.78, 2.859], [6.839, 8.66, 0.75], [3.324, 9.393, 2.693], [0.346, 3.895, 7.67], [0.53, 4.873, 4.197], [7.754, 5.639, 8.771], [7.104, 0.034, 6.413], [1.487, 2.995, 1.011], [5.199, 8.871, 10.665], [0.763, 6.58, 2.722], [6.855, 1.499, 4.444], [4.678, 4.923, 7.295], [2.773, 2.777, 10.531], [7.102, 5.178, 6.799], [1.511, 8.519, 9.363], [0.594, 2.986, 4.789], [2.148, 6.2, 9.952], [4.823, 0.371, 0.131], [7.559, 7.206, 4.978], [9.699, 5.991, 5.094], [8.156, 6.116, 1.84], [4.986, 8.625, 4.359], [8.077, 8.175, 9.474], [4.102, 6.779, 4.954]]}}, "run_times": ["melt and quenches on learned NEPs in LAMMPS, and an anneal on PET-MAD-S 1.6, 6 runs (152 atoms): 7,470 to 9,000 s each on 4 vCPUs (AMD EPYC).", "r²SCAN+rVV10 relaxation in VASP, 4 runs (152 atoms): 888 to 2,367 s each on 16 vCPUs (AMD EPYC, Intel Xeon).", "a step, with no result, 3 runs: 76 to 2,284 s each on 16 vCPUs (AMD EPYC, Intel Xeon).", "r²SCAN+rVV10 elastic constants in VASP, 4 runs (152 atoms): 869 to 1,701 s each on 16 vCPUs (AMD EPYC, Intel Xeon).", "HSE06 levels in VASP, 3 runs (152 atoms): 109 to 944 s each on 16 vCPUs (AMD EPYC).", "r²SCAN optical spectrum in VASP, 3 runs (152 atoms): 436 to 809 s each on 16 vCPUs (AMD EPYC)."]}